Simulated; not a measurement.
{"material": "amorphous SiO₂/largely crystalline HfO₂ with an oxide layer of 75% Ca and 25% Mg", "family": "dipole layers between amorphous silica and largely crystalline hafnia", "design": {"dopant": "Ca", "codopant": "Mg", "share": 25}, "added_cations_1e14_per_cm2": {"Ca": 5.44, "Mg": 1.81}, "method": "Learned potentials made this structure. NEP89 quenched the two films, and PET-MAD relaxed them, and then, with every mass set to 25 u, melted the middle of the stack at 5000 K, held it at 3200 K for 4.5 ps, cooled it to 1400 K in 9 ps and then to 100 K, and relaxed it. r²SCAN at 500 eV (PAW, Γ point, dipole correction) then relaxed it for up to 12 steps, towards 0.12 eV/Å. Atoms tagged 0 stayed where the potentials put them, and those tagged 2 moved as one body. The undoped stacks' and crystalline oxides' values were calculated beforehand in the DFT code, with the same PAW files. A threshold shift is the vacuum step of a blank, which is the same stack with a layer of HfO₂, less this stack's.", "check_against_measurements": "This method missed its check: for six elements, differences between mean shifts were 0.32 V off, where 0.25 was allowed and predicting no change gives 0.44. That supports a large change's direction, and not its size. The other quantities are unchecked. No measured shift was compared for Ca.", "limits": "There is no silicon channel, gate metal or fixed charge, and the layer was put at the interface by hand. The potentials have no explicit long-range electrostatics. PET-MAD's energies favour large dipoles more than r²SCAN's do, so it probably exaggerates differences between layers. The slab's free faces can set its gap. The melt's height is fixed by an assumed volume for each oxide, which the added thickness mostly repeats.", "note": "This is one small glass. Its step scatters from glass to glass by 0.6 to 1.2 V, depending on the layer, so only the mean of many is a prediction. A state's shares are as the DFT code divides it among the atoms, and another division would give other shares.", "zero_of_the_shifts": "The blank only adds HfO₂ to HfO₂, which should shift nothing, yet its vacuum step lies 0.26 ± 0.05 V from that of the stack with no layer, for an unknown cause. So the zero of these shifts is unsure by about that much, and those from the blank were mostly more negative than the measured ones.", "threshold_shift_of_all_cells_V": {"mean": -0.756, "standard_error": 0.079, "cells": 127, "mean_from_the_stack_with_no_layer": -0.495}, "r2SCAN": {"vacuum_step_hafnia_less_silica_eV": -0.444, "slab_gap_eV": 4.42, "highest_filled_state_shares": {"O": 0.95, "Si": 0.0, "Hf": 0.05, "Ca": 0.0, "Mg": 0.0}, "lowest_empty_state_shares": {"O": 0.51, "Si": 0.03, "Hf": 0.42, "Ca": 0.03, "Mg": 0.01}, "threshold_shift_V": -1.149, "largest_force_left_eV_per_angstrom": 0.112, "dopants": {"Ca": {"effective_coordination_number": 4.92, "oxygen_bond_angstrom": 2.354, "share_of_its_oxygens_on_Si": 0.41, "share_of_its_oxygens_on_Hf": 0.67}, "Mg": {"effective_coordination_number": 3.78, "oxygen_bond_angstrom": 2.002, "share_of_its_oxygens_on_Si": 0.38, "share_of_its_oxygens_on_Hf": 0.62}}, "Si_O_Si_bridges": 44, "oxygens_on_one_Si": 8, "O_O_bonds": 0}, "structure_from_the_learned_potentials": {"cell_angstrom": [10.5, 10.5, 28.0], "elements": "O O O Si O O Si O O Si Si Si O O Si Si O Si O Si O Si Si Si O O Si O Si O O O Si Si O O Si O O Si O O Si O O O O O O O O O O Si O Si Si O O Si O O O O O O O O Si O O O O O O O Hf Hf Hf Hf Hf Hf O Hf O Hf O O O O Hf O Hf O O O Hf O O Hf O O O O O O Hf Hf O O O O Hf Hf O O O O O O O O O O Hf O O O O O Hf Hf Hf Hf O Hf O Hf O O O O O Hf O Ca Ca Mg Ca O O Ca O Ca Mg O O O O Ca", "tags": "1001000010000011101111011111001000101000010000101111001100011000011101012112222121111112122211222211221111112121212121112122212122112222121212211111111111111111", "positions_angstrom": [[3.562, 10.358, 12.751], [1.394, 6.51, 7.269], [8.62, 4.161, 5.012], [10.099, 7.649, 10.804], [8.257, 10.079, 8.551], [5.277, 7.773, 5.483], [3.845, 8.242, 6.051], [9.301, 0.424, 6.45], [4.87, 8.412, 9.961], [4.896, 7.31, 8.762], [1.675, 0.043, 8.637], [8.517, 4.153, 8.139], [9.757, 8.275, 7.183], [2.667, 0.768, 7.6], [8.401, 9.917, 10.137], [6.695, 1.539, 10.973], [6.524, 2.266, 12.36], [6.628, 7.547, 6.337], [4.632, 5.888, 9.511], [4.67, 9.55, 13.722], [3.774, 2.239, 9.513], [0.526, 8.838, 13.2], [4.367, 3.67, 6.054], [5.778, 9.178, 11.044], [8.19, 0.871, 10.816], [0.845, 7.748, 11.869], [8.076, 5.314, 11.085], [0.992, 10.333, 12.553], [2.022, 5.938, 5.886], [6.277, 7.185, 7.904], [9.796, 9.21, 10.477], [3.202, 4.806, 5.92], [3.911, 0.792, 6.589], [8.727, 9.536, 7.101], [6.395, 2.411, 9.596], [3.847, 7.892, 7.655], [2.313, 0.324, 11.775], [3.892, 2.138, 5.631], [4.679, 3.568, 7.643], [0.535, 7.675, 7.989], [0.061, 2.708, 6.18], [6.474, 5.602, 11.458], [7.195, 4.681, 5.682], [7.486, 8.92, 6.269], [1.434, 8.998, 8.233], [0.747, 5.16, 5.169], [4.419, 3.864, 11.314], [3.81, 9.864, 5.809], [0.185, 7.006, 9.435], [5.601, 0.289, 10.912], [7.305, 8.865, 10.681], [5.502, 8.68, 12.581], [7.202, 4.192, 7.22], [10.064, 4.243, 5.831], [8.885, 6.718, 11.286], [4.882, 5.429, 11.078], [5.148, 2.332, 8.572], [7.341, 6.294, 5.621], [0.371, 0.977, 8.436], [3.093, 3.127, 10.67], [2.215, 10.47, 10.195], [2.702, 7.331, 5.297], [9.688, 4.899, 7.282], [8.979, 2.593, 8.256], [5.714, 4.137, 5.204], [0.91, 5.185, 12.941], [2.514, 1.982, 11.802], [8.238, 4.874, 9.533], [9.943, 1.676, 7.304], [3.931, 6.286, 12.037], [5.21, 1.019, 7.585], [4.108, 8.468, 14.764], [10.001, 0.932, 22.989], [2.423, 3.321, 14.603], [7.764, 2.09, 15.829], [1.252, 3.325, 20.973], [3.004, 4.742, 21.454], [1.252, 2.08, 22.56], [8.257, 7.324, 22.564], [2.542, 7.84, 16.031], [6.504, 4.744, 21.453], [10.234, 5.879, 17.658], [3.023, 9.789, 19.386], [8.033, 8.857, 18.667], [1.89, 9.726, 16.932], [9.434, 2.959, 16.471], [4.829, 10.13, 17.268], [8.263, 8.574, 20.981], [8.495, 4.546, 17.186], [1.253, 5.853, 21.173], [10.004, 9.989, 21.467], [1.255, 8.574, 20.98], [1.317, 3.302, 18.822], [1.145, 7.317, 17.866], [10.007, 8.621, 22.943], [3.003, 8.623, 22.937], [8.253, 2.078, 22.559], [3.001, 3.375, 22.929], [7.706, 9.841, 16.964], [6.794, 5.797, 17.538], [10.002, 3.374, 22.934], [4.752, 0.604, 21.17], [9.909, 9.689, 19.227], [10.142, 2.11, 18.163], [6.539, 9.972, 19.415], [2.885, 5.864, 15.409], [4.788, 8.803, 18.749], [1.06, 4.856, 14.814], [4.755, 5.857, 21.165], [10.333, 4.749, 19.34], [6.5, 3.374, 22.924], [2.966, 4.482, 19.368], [3.001, 9.991, 21.463], [4.757, 3.42, 18.84], [3.008, 6.18, 22.982], [6.429, 4.558, 19.334], [8.255, 0.601, 21.174], [10.373, 6.29, 15.663], [0.828, 4.164, 16.974], [2.956, 2.267, 18.191], [3.002, 0.934, 22.985], [1.501, 8.395, 14.375], [1.251, 0.602, 21.176], [4.75, 3.33, 20.97], [6.502, 9.992, 21.462], [5.276, 4.205, 14.253], [6.504, 6.18, 22.981], [6.802, 6.461, 15.66], [8.259, 3.325, 20.972], [8.255, 5.854, 21.17], [6.217, 0.812, 16.422], [3.98, 3.947, 15.652], [4.751, 2.08, 22.554], [4.756, 7.327, 22.56], [10.004, 6.179, 22.986], [10.004, 4.74, 21.458], [10.0, 3.41, 14.607], [1.255, 7.326, 22.565], [5.016, 4.693, 17.249], [6.506, 8.622, 22.934], [8.687, 7.144, 17.757], [4.754, 8.579, 20.978], [6.5, 0.934, 22.983], [1.27, 9.075, 18.718], [9.492, 8.783, 13.547], [8.02, 1.995, 19.2], [4.51, 2.104, 13.378], [3.233, 0.727, 17.06], [7.524, 3.55, 13.897], [4.488, 1.989, 15.867], [6.378, 7.488, 18.6], [5.148, 6.525, 14.052], [3.779, 7.629, 17.58], [0.212, 3.284, 12.178], [2.026, 5.978, 11.653], [5.602, 0.146, 14.425], [8.659, 4.195, 12.047], [1.903, 4.177, 10.571], [6.04, 1.996, 18.138], [8.632, 7.876, 15.372]]}, "structure_after_r2SCAN": {"cell_angstrom": [10.5, 10.5, 28.0], "elements": "O O O Si O O Si O O Si Si Si O O Si Si O Si O Si O Si Si Si O O Si O Si O O O Si Si O O Si O O Si O O Si O O O O O O O O O O Si O Si Si O O Si O O O O O O O O Si O O O O O O O Hf Hf Hf Hf Hf Hf O Hf O Hf O O O O Hf O Hf O O O Hf O O Hf O O O O O O Hf Hf O O O O Hf Hf O O O O O O O O O O Hf O O O O O Hf Hf Hf Hf O Hf O Hf O O O O O Hf O Ca Ca Mg Ca O O Ca O Ca Mg O O O O Ca", "tags": "1001000010000011101111011111001000101000010000101111001100011000011101012112222121111112122211222211221111112121212121112122212122112222121212211111111111111111", "positions_angstrom": [[3.55, 10.533, 12.712], [1.394, 6.51, 7.269], [8.62, 4.161, 5.012], [10.085, 7.716, 10.795], [8.257, 10.079, 8.551], [5.277, 7.773, 5.483], [3.845, 8.242, 6.051], [9.301, 0.424, 6.45], [4.883, 8.43, 9.936], [4.896, 7.31, 8.762], [1.675, 0.043, 8.637], [8.517, 4.153, 8.139], [9.757, 8.275, 7.183], [2.667, 0.768, 7.6], [8.388, 9.96, 10.14], [6.698, 1.598, 10.957], [6.502, 2.378, 12.308], [6.628, 7.547, 6.337], [4.601, 5.886, 9.465], [4.673, 9.729, 13.661], [3.785, 2.235, 9.502], [0.426, 9.032, 13.095], [4.367, 3.67, 6.054], [5.765, 9.234, 11.015], [8.188, 0.92, 10.807], [0.823, 7.904, 11.847], [8.056, 5.38, 11.036], [0.961, 10.509, 12.499], [2.022, 5.938, 5.886], [6.277, 7.185, 7.904], [9.799, 9.26, 10.4], [3.202, 4.806, 5.92], [3.911, 0.792, 6.589], [8.727, 9.536, 7.101], [6.409, 2.453, 9.564], [3.847, 7.892, 7.655], [2.3, 0.447, 11.732], [3.892, 2.138, 5.631], [4.679, 3.568, 7.643], [0.535, 7.675, 7.989], [0.061, 2.708, 6.18], [6.448, 5.651, 11.399], [7.195, 4.681, 5.682], [7.486, 8.92, 6.269], [1.434, 8.998, 8.233], [0.747, 5.16, 5.169], [4.387, 3.909, 11.272], [3.81, 9.864, 5.809], [0.236, 7.025, 9.462], [5.608, 0.345, 10.867], [7.299, 8.912, 10.697], [5.423, 8.766, 12.541], [7.202, 4.192, 7.22], [10.064, 4.243, 5.831], [8.853, 6.79, 11.233], [4.856, 5.469, 11.041], [5.148, 2.332, 8.572], [7.341, 6.294, 5.621], [0.371, 0.977, 8.436], [3.069, 3.2, 10.572], [2.229, 10.499, 10.177], [2.702, 7.331, 5.297], [9.688, 4.899, 7.282], [8.979, 2.593, 8.256], [5.714, 4.137, 5.204], [0.831, 5.367, 12.673], [2.442, 2.102, 11.707], [8.227, 4.933, 9.49], [9.943, 1.676, 7.304], [3.871, 6.35, 11.936], [5.21, 1.019, 7.585], [4.033, 8.707, 14.72], [9.962, 1.421, 22.769], [2.255, 3.614, 14.417], [7.735, 2.365, 15.72], [1.213, 3.814, 20.754], [2.966, 5.231, 21.235], [1.213, 2.568, 22.341], [8.219, 7.813, 22.344], [2.441, 8.176, 15.937], [6.465, 5.232, 21.234], [10.052, 6.239, 17.333], [2.964, 10.402, 19.154], [7.986, 9.235, 18.462], [1.815, 10.132, 16.729], [9.442, 3.237, 16.257], [4.762, 10.391, 17.05], [8.224, 9.062, 20.762], [8.375, 4.762, 17.026], [1.215, 6.342, 20.954], [9.966, 10.477, 21.247], [1.216, 9.063, 20.761], [1.237, 3.794, 18.593], [0.853, 7.735, 17.438], [9.969, 9.11, 22.724], [2.964, 9.111, 22.717], [8.214, 2.566, 22.339], [2.963, 3.864, 22.71], [7.639, 10.106, 16.71], [6.7, 6.162, 17.3], [9.964, 3.862, 22.715], [4.714, 1.093, 20.951], [9.907, 9.987, 18.969], [10.162, 2.517, 18.004], [6.489, 10.35, 19.186], [2.732, 6.18, 15.303], [4.707, 9.198, 18.62], [0.957, 5.235, 14.576], [4.716, 6.346, 20.946], [10.287, 5.2, 19.091], [6.462, 3.863, 22.705], [2.912, 4.903, 19.167], [2.962, 10.48, 21.244], [4.679, 3.883, 18.637], [2.969, 6.669, 22.763], [6.423, 4.916, 19.092], [8.216, 1.089, 20.955], [10.023, 6.482, 15.329], [0.726, 4.565, 16.726], [2.935, 2.953, 17.592], [2.964, 1.423, 22.766], [1.304, 8.591, 14.345], [1.212, 1.091, 20.956], [4.712, 3.819, 20.751], [6.464, 10.48, 21.243], [5.096, 4.36, 14.222], [6.466, 6.669, 22.762], [6.698, 6.733, 15.417], [8.22, 3.814, 20.753], [8.217, 6.342, 20.951], [6.163, 1.076, 16.241], [3.737, 4.032, 15.63], [4.713, 2.569, 22.335], [4.717, 7.815, 22.341], [9.965, 6.667, 22.767], [9.966, 5.229, 21.239], [9.968, 3.666, 14.413], [1.216, 7.814, 22.346], [4.909, 5.099, 17.02], [6.467, 9.111, 22.715], [8.494, 7.457, 17.54], [4.715, 9.068, 20.759], [6.462, 1.422, 22.764], [1.292, 9.387, 18.503], [9.371, 9.046, 13.31], [7.869, 2.907, 18.83], [4.451, 2.323, 13.264], [3.189, 1.068, 16.956], [7.376, 3.817, 13.82], [4.387, 2.109, 15.563], [6.216, 7.86, 18.33], [4.891, 6.638, 14.029], [3.306, 8.083, 17.792], [0.176, 3.349, 12.212], [1.993, 6.056, 11.374], [5.692, 0.28, 14.29], [8.621, 4.257, 11.99], [1.93, 4.271, 10.363], [5.847, 2.381, 17.904], [8.412, 8.255, 15.133]]}, "run_times": ["melt and quench of 2 cells with the learned potential PET-MAD, 64 runs (160 atoms): 1,933 to 5,438 s each on 4 vCPUs (AMD EPYC, Intel Xeon).", "r²SCAN relaxation, 127 runs (160 atoms): 93 to 488 s each on 16 vCPUs (AMD EPYC, Intel Xeon).", "HSE06 single point, 4 runs (160 atoms): 426 to 916 s each on 16 vCPUs (AMD EPYC, Intel Xeon)."]}